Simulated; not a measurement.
{"formula": "C4H8MgN2O8S", "space_group": "P-1", "property": "electric field gradients and quadrupole couplings", "method": {"name": "r²SCAN+rVV10", "program": "dft", "known_error": "In our tests on 74 crystals, 83 quadrupole couplings of various elements lay typically 10% from the measured ones, and within 25% four times in five, though small ones can be far off."}, "notes": ["The gradients are for atoms at rest. Vzz is the tensor's principal value of largest size. A coupling is the size of eQVzz/h, for the isotope's tabulated quadrupole moment Q (Stone, IAEA, INDC(NDS)-0833, 2021). A site's number counts its element's sites in the structure's order.", "Our tests had no ²H, and no ¹⁴N in a molecule. Where water or a CH₃, NH₃ or NH₄ group turns, a measured coupling is an average, and can be far smaller.", "The remaining notes are on the crystal's structure and ground state.", "In a crystal of molecules, the gap in r²SCAN+rVV10 was typically 35 to 45% narrower than by G₀W₀ in our tests."], "caution": "Some of these results are doubtful; see the notes after them.", "values": {"sites": {"N1": {"Vzz_1e21_V_per_m2": -7.84, "asymmetry": 0.04, "Vzz_axis": "at 45° to its shortest bond (to C)", "isotope": "14N", "quadrupole_coupling_size_MHz": 3.87, "highest_NQR_line_MHz": 2.94}, "N2": {"Vzz_1e21_V_per_m2": -7.7, "asymmetry": 0.18, "Vzz_axis": "at 45° to its shortest bond (to C)", "isotope": "14N", "quadrupole_coupling_size_MHz": 3.81, "highest_NQR_line_MHz": 3.03}, "H1": {"Vzz_1e21_V_per_m2": 3.87, "asymmetry": 0.11, "isotope": "2H", "quadrupole_coupling_size_MHz": 0.267, "highest_NQR_line_MHz": 0.208}, "H2": {"Vzz_1e21_V_per_m2": 3.14, "asymmetry": 0.12, "isotope": "2H", "quadrupole_coupling_size_MHz": 0.217, "highest_NQR_line_MHz": 0.169}, "H3": {"Vzz_1e21_V_per_m2": 3.71, "asymmetry": 0.11, "isotope": "2H", "quadrupole_coupling_size_MHz": 0.256, "highest_NQR_line_MHz": 0.199}, "H4": {"Vzz_1e21_V_per_m2": 3.4, "asymmetry": 0.1, "isotope": "2H", "quadrupole_coupling_size_MHz": 0.235, "highest_NQR_line_MHz": 0.182}, "H5": {"Vzz_1e21_V_per_m2": 3.54, "asymmetry": 0.12, "isotope": "2H", "quadrupole_coupling_size_MHz": 0.245, "highest_NQR_line_MHz": 0.191}, "H6": {"Vzz_1e21_V_per_m2": 3.27, "asymmetry": 0.12, "isotope": "2H", "quadrupole_coupling_size_MHz": 0.226, "highest_NQR_line_MHz": 0.176}, "H7": {"Vzz_1e21_V_per_m2": 3.27, "asymmetry": 0.15, "isotope": "2H", "quadrupole_coupling_size_MHz": 0.226, "highest_NQR_line_MHz": 0.178}, "H8": {"Vzz_1e21_V_per_m2": 3.77, "asymmetry": 0.12, "isotope": "2H", "quadrupole_coupling_size_MHz": 0.26, "highest_NQR_line_MHz": 0.203}, "Mg": {"Vzz_1e21_V_per_m2": 0.42, "asymmetry": 0.31, "isotope": "25Mg", "quadrupole_coupling_size_MHz": 2.04, "highest_NQR_line_MHz": 0.601}, "C1": {"Vzz_1e21_V_per_m2": -1.88, "asymmetry": 0.79}, "C2": {"Vzz_1e21_V_per_m2": 3.49, "asymmetry": 0.09}, "C3": {"Vzz_1e21_V_per_m2": 2.14, "asymmetry": 0.86}, "C4": {"Vzz_1e21_V_per_m2": 3.59, "asymmetry": 0.12}, "O1": {"Vzz_1e21_V_per_m2": -13.3, "asymmetry": 0.55, "isotope": "17O", "quadrupole_coupling_size_MHz": 8.25, "highest_NQR_line_MHz": 2.35}, "O2": {"Vzz_1e21_V_per_m2": -13.0, "asymmetry": 0.85, "isotope": "17O", "quadrupole_coupling_size_MHz": 8.05, "highest_NQR_line_MHz": 2.18}, "O3": {"Vzz_1e21_V_per_m2": -12.7, "asymmetry": 0.45, "isotope": "17O", "quadrupole_coupling_size_MHz": 7.86, "highest_NQR_line_MHz": 2.27}, "O4": {"Vzz_1e21_V_per_m2": -12.7, "asymmetry": 0.77, "isotope": "17O", "quadrupole_coupling_size_MHz": 7.87, "highest_NQR_line_MHz": 2.16}, "O5": {"Vzz_1e21_V_per_m2": -12.3, "asymmetry": 0.47, "isotope": "17O", "quadrupole_coupling_size_MHz": 7.61, "highest_NQR_line_MHz": 2.2}, "O6": {"Vzz_1e21_V_per_m2": -14.2, "asymmetry": 0.77, "isotope": "17O", "quadrupole_coupling_size_MHz": 8.81, "highest_NQR_line_MHz": 2.42}, "O7": {"Vzz_1e21_V_per_m2": -12.1, "asymmetry": 0.76, "isotope": "17O", "quadrupole_coupling_size_MHz": 7.47, "highest_NQR_line_MHz": 2.06}, "O8": {"Vzz_1e21_V_per_m2": -13.4, "asymmetry": 0.76, "isotope": "17O", "quadrupole_coupling_size_MHz": 8.28, "highest_NQR_line_MHz": 2.28}, "S": {"Vzz_1e21_V_per_m2": 22.1, "asymmetry": 0.36, "isotope": "33S", "quadrupole_coupling_size_MHz": 37.1, "highest_NQR_line_MHz": 18.9}}}, "structure": {"cell": {"a": 7.834, "b": 7.904, "c": 9.151, "alpha": 104.35, "beta": 90.48, "gamma": 117.18}, "sites": [["N", "2i", -0.0034, 0.2382, 0.4971], ["N", "2i", 0.3084, 0.7491, 0.4663], ["H", "2i", 0.0126, 0.199, 0.1004], ["H", "2i", 0.1954, 0.413, 0.1492], ["H", "2i", 0.2498, 0.2644, 0.4638], ["H", "2i", 0.2478, 0.1098, 0.879], ["H", "2i", 0.38, 0.4912, 0.784], ["H", "2i", 0.3781, 0.0178, 0.9031], ["H", "2i", 0.3991, 0.6357, 0.9416], ["H", "2i", 0.4515, 0.2622, 0.4754], ["Mg", "2i", 0.3014, 0.1445, 0.1767], ["C", "2i", 0.0596, 0.7846, 0.3699], ["C", "2i", 0.0533, 0.18, 0.7407], ["C", "2i", 0.2357, 0.7769, 0.3486], ["C", "2i", 0.3361, 0.7935, 0.2084], ["O", "2i", 0.0405, 0.8996, 0.1625], ["O", "2i", 0.1337, 0.2824, 0.1693], ["O", "2i", 0.2282, 0.2292, 0.7318], ["O", "2i", 0.2685, 0.0348, 0.9419], ["O", "2i", 0.325, 0.6387, 0.1222], ["O", "2i", 0.3528, 0.2583, 0.4076], ["O", "2i", 0.4262, 0.9642, 0.1896], ["O", "2i", 0.4364, 0.6319, 0.839], ["S", "2i", 0.1639, 0.7382, 0.5962]], "relaxed_in": "r²SCAN+rVV10", "starting_structure": "a calculated one from the Materials Cloud three-dimensional crystals database, as copied in the data set Massive Atomic Diversity"}, "ground_state": {"method": "r²SCAN+rVV10", "program": "dft", "energy_above_hull_meV_per_atom": 133, "magnetic_order": "none"}, "notes_on_the_results": {"notes": ["By Löwdin's projections, N1's p orbital along the axis of Vzz holds 1.55 electrons, and the two across it 1.18 each on average; N2's p orbital along the axis of Vzz holds 1.55 electrons, and the two across it 1.18 each on average. These counts move charge from anions to cations, so they compare only between sites with like neighbours, and to about 0.03 electron. In our tests such counts followed large changes of a gradient, but not always those of about 10%.", "Where the asymmetry is near 1, Vzz's sign and axis say little."]}, "run_times": {"this_property": ["r²SCAN+rVV10 single point with electric field gradients (48 atoms, 80 k-points): 23 s on 16 vCPUs (AMD EPYC).", "r²SCAN+rVV10 single point (48 atoms, 80 k-points): 46 s on 16 vCPUs (Intel Xeon).", "Together these used 18 vCPU-minutes."]}}